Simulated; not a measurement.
{"title": "A matched pair for the selective deposition of Mo: MoCl₅, with Si(nPr)(OMe)₃ as the inhibitor, on Mo(110) and on TiO₂", "precursor": "MoCl₅ [molybdenum pentachloride]", "inhibitor": "Si(nPr)(OMe)₃ [trimethoxy(propyl)silane]", "co-reactant": "H₂ [hydrogen]", "series": ["Selective deposition: MoCl₅ [molybdenum pentachloride], after each inhibitor, on two surfaces. The first is bare Mo(110), and the second is amorphous TiO₂ with 4.1 OH per nm²", "Selective deposition: MoCl₅ [molybdenum pentachloride], after Si(nPr)(OMe)₃ [trimethoxy(propyl)silane], on two surfaces. The first is bare Mo(110), and the second is each member in turn"], "method": "Plane-wave PAW DFT, on periodic slabs. Learned potentials quenched any glass and proposed the poses and paths, and r²SCAN+rVV10 refined the lowest, so it gives the structures, bond lengths and charges. The other functionals' energies are single points on those structures, with hybrids only where the slab has a gap. A lower pose or path may exist, and only a few sorts of first reaction were searched. On a layer those were up to three sorts at what is left of the surface, and one attack on the inhibitor.", "known_errors": "Such calculations failed our test of whether they predict a measured selectivity. A kinetic rule, which we fixed beforehand, turned their energies into a call of growth on one surface, on the other, or with no selectivity. It was right for 22 of 50 published cases (44%), where always saying “no selectivity” is right for 25. Of the 25 selective cases it got 6 and had 3 backwards, and it called 9 of the other 25 selective. Where all the functionals agreed it was right for 19 of 38. On 24 further cases it got 11, as does that same guess. This tests the slabs, the energies and that rule together, and says nothing of any one energy's accuracy. The simpler comparisons of rates that are given here weren't tested themselves, and neither they nor the methods' agreement should be read as a forecast of whether or where a film grows. Each surface is one small, ideal patch, which is taken to stay as it is. A rate is that of the most reactive site that was found, however scarce, so a face with few such sites can seem as reactive as one with many. Steps, grain boundaries, dirt, later reactions, the precursor's decomposition in the gas and the growth of nuclei are left out, so a ratio of first steps' rates isn't a film's selectivity. This method's transition states missed our check against measurements: r²SCAN+rVV10 put 18 of 19, mostly of small molecules on silicon and metals, lower against the gas than experiments do, and was off by 0.38 eV on average (76% of their mean size, or 3.7 decades in a rate at 250 °C), and rev-vdW-DF2 by 0.30 eV (59%). A second check judged r²SCAN+rVV10's mean errors by pass marks that we fixed beforehand. Its measurements are mostly of small molecules, and its desorptions mostly of weakly bound ones, near 200 K. The 55 free-energy barriers to desorption from metals were 22% off, mostly too high, which passes, but is no better than guessing one value for all (rev-vdW-DF2 was 30% off, mostly too low, and misses). Without Au and Ag r²SCAN+rVV10's error is 32%, which would miss. The 31 on bare oxides and graphite were 18% off, which passes (rev-vdW-DF2 was 29% off, and misses). The 20 prefactors of desorption were 1.5 decades off, mostly too high, which only just passes, but is no better than guessing one value for all. The 16 free-energy barriers to a first reaction on metals were 26% off, mostly too low, which misses (rev-vdW-DF2 was 26% off, mostly too low, and misses). The 14 free-energy barriers to a layer's decomposition on metals were 51% off, mostly too high, which misses, and is no better than guessing one value for all (rev-vdW-DF2 was 50% off, and misses). The worst was four times too high, in a perfect layer that left its fragments no free site, and 3 more layers gave no value. The 10 chances that a precursor reacts at a collision were 4.2 decades off, too high in 8, which misses, and is no better than guessing one value for all (rev-vdW-DF2 was 4.0 decades off, too high in 8, and misses). About half of those references are our estimates from the dose that saturates a face, whereas the calculation is for its best site. The 12 chances that H₂ or CH₄ reacts at a collision with a metal were 1.6 decades off, too high in 12, which passes (rev-vdW-DF2 was 1.0 decades off, too high in 10, and passes). The 43 full layers' densities were 27% off, which misses. On metals the outcome was right for 42 of 43 molecules that react on heating, and 18 of 27 that leave whole, which misses. Another 5 of its slowest cases hadn't ended. No rate was checked for a precursor of Mo, Ru or Hf, on a native oxide, or for any precursor on a layer.", "definitions": "Energies are electronic ones, in eV, with no zero-point term. A binding energy, a top and a reaction energy count from the surface and the molecule apart, and are negative where they lie lower. A reaction's top is its highest saddle, or what stands in for one, and its products may lie higher still. Its barrier is that top above the whole molecule's bound state, as it's given. No barrier was searched between that state and the gas or a path's start, so the desorption barrier is taken as the binding's size. A reaction's values are those of the site where its path was followed, and its product may lie lower at another. A table of the fastest reaction's rates takes each method's own fastest at each temperature. But on a layer each reaction's way in from the gas was followed too, and gives the top where it's the harder step. A layer's loss counts from the intact layer, with any co-reactant apart. It's that of one of the better-held molecules, so a weaker one may go sooner, and the last ones later. A method that has no value for it is given r²SCAN+rVV10's in the fates. Those and the uptakes are a freshly dosed layer's, before any co-reactant. A star marks what is bound to the surface, and ·H a molecule or ligand that has taken up a hydrogen.", "rates": {"about": "Rates are by transition-state theory, from each named method's energies on r²SCAN+rVV10's structures, with a value for each temperature. The spread is the range of the methods' logarithms. rev-vdW-DF2 and optB88-vdW are close kin, so their agreement shows little. Gases are ideal, with their translation, rigid rotation, symmetry number and spin. Calculated vibrations are r²SCAN+rVV10's harmonic ones, of the whole molecule and of the surface's light atoms that it engages. A small imaginary one counts as real, and any under 50 cm⁻¹ is raised to that. Vibrations from the clean face are r²SCAN+rVV10's harmonic ones for the same sort of state without the inhibitor, so they leave out any entropy that crowding takes. Estimated vibrations come from a rule of ours, which turns a gas's rigid motions into soft vibrations and is fitted to calculated ones, so their prefactors are only typical ones. On 919 calculated states, most of them outside that fit, it misses the free energy's thermal part by 12% on average (about 13-fold in a rate at 280 °C), and by far more with bulky ligands, so it's shifted to match a like calculated state where there is one. Every site is taken to cover 0.2 nm², to match the calculated one, to ignore its neighbours and to trap each molecule that strikes it while it's empty. Desorption follows from that by detailed balance. “At once” marks a constant over kT/h, about 10¹³ s⁻¹, where this theory fails and no spread is given. A reaction's rate is how fast an unreacted site is converted for good, if that were its only reaction. A product can fall back until its by-product leaves, or until a further step uses it up, which is assumed to take a second. Only the time that a site spends unreacted is counted, so a rate can exceed that step's. A reaction with no barrier, whose product lies below the bound molecule, is taken straight from the gas, with no wait as that molecule, so its rate is an upper limit. A layer's group that leaves as a molecule counts as lost only once it's in the gas. An H atom that splits off an arriving molecule on a metal is assumed not to return. The rate includes the wait for a molecule, so it can't exceed the collisions, and methods that all reach that limit may still differ on the barrier. Tunnelling, other conformers and a weakly bound molecule's free gliding are left out, so the spread isn't the whole error. These are single steps on an ideal face, and not rates of growth.", "celsius": [250, 400, 550], "pressures_Pa": {"precursor": 10, "inhibitor": 100, "co-reactant": 100}}, "surfaces": {"Mo(110)": {"is": "bare Mo(110)", "work_function_eV": {"r²SCAN+rVV10": 4.74}}, "TiO₂": {"is": "amorphous TiO₂ with 4.1 OH per nm²", "note": "This is one patch of 1.5 nm² of one glass, whose sites differ from each other and from other patches'. It has a hollow about 5 Å deep. In r²SCAN+rVV10 its three water molecules gain 1.35, 1.05 and 0.44 eV in turn, so the last is too weakly bound to stay even in moist air, and the second would probably desorb in a hot, dry reactor.", "slab's_band_edges_from_the_vacuum_eV": {"r²SCAN+rVV10": {"highest_filled": -7.82, "lowest_empty": -4.6}, "HSE06-D3(BJ)": {"highest_filled": -8.55, "lowest_empty": -4.15}}}}, "precursor_on_the_clean_surfaces": {"Mo(110)": {"doubts": ["Some of these results are doubtful; see the notes after them."], "whole_molecule": {"held_by": "4 bonds between its Mo and the face's Mo and 8 bonds between its Cl and the face's Mo", "shortest_distances_Å": {"its Mo to the face's Mo": 2.58, "its Cl to the face's Mo": 2.41}, "its_most_stretched_bond": "Mo–Cl, by 16%", "bader_charge_of_the_bound_molecule_e": -1.8, "binding_energy_eV": {"r²SCAN+rVV10": -6.78, "rev-vdW-DF2": -6.31, "optB88-vdW": -6.23, "spread": "0.55 eV (8%)"}, "vibrations": "calculated", "desorption": {"log10_prefactor_per_second_at_400_C": 17.4, "log10_rate_constant_per_second": {"r²SCAN+rVV10": [-46.6, -32.3, -23.3], "rev-vdW-DF2": [-42.0, -28.8, -20.4], "optB88-vdW": [-41.3, -28.2, -19.9], "spread": [5.3, 4.1, 3.4]}}}, "fastest_reaction_by_r²SCAN+rVV10_at_400_C": {"equation": "MoCl₅ → MoCl₄* + Cl*", "doubts": ["Some of these results are doubtful; see the notes after them."], "sort": "scission of its Mo–Cl bond", "bader_charge_of_the_gas's_atoms_at_its_end_e": -2.19, "reaction_energy_eV": {"r²SCAN+rVV10": -7.56, "rev-vdW-DF2": -6.98, "optB88-vdW": -6.85, "spread": "0.71 eV (9%)"}, "vibrations": "calculated", "notes_on_the_results": {"doubts": ["No barrier was found on the path to its product, so its rate is an upper limit."]}}, "notes_on_the_results": {"doubts": ["The search for poses also met a reacted state (MoCl₅ → MoCl₃* + Cl* + Cl*) at about -7.7 eV in r²SCAN+rVV10, below the bound molecule and every product on the surface that is given. No path to it is given, so the molecule may be held more firmly than these values and rates suggest."]}}, "TiO₂": {"cell": "1.46 nm², 117 atoms before the gas, 1×1 k-points and 540 eV", "doubts": ["Some of these results are doubtful; see the notes after them."], "whole_molecule": {"held_by": "1 bond between its Mo and the face's O, 2 bonds between its Cl and the face's Ti and 1 hydrogen bond between its Cl and the face's H", "shortest_distances_Å": {"its Mo to the face's O": 1.76, "its Cl to the face's Ti": 2.46, "its Cl to the face's H": 2.37}, "its_most_stretched_bond": "Mo–Cl, by 19%", "bader_charge_of_the_bound_molecule_e": -0.45, "binding_energy_eV": {"r²SCAN+rVV10": -1.52, "rev-vdW-DF2": -1.21, "optB88-vdW": -1.39, "HSE06-D3(BJ)": -1.62, "spread": "0.41 eV (27%)"}, "vibrations": "calculated", "desorption": {"log10_prefactor_per_second_at_400_C": 18.1, "log10_rate_constant_per_second": {"r²SCAN+rVV10": [4.8, 7.8, 9.6], "rev-vdW-DF2": [7.8, 10.1, 11.5], "optB88-vdW": [6.0, 8.7, 10.4], "HSE06-D3(BJ)": [3.8, 7.0, 9.0], "spread": [4.0, 3.1, 2.5]}}}, "fastest_reaction_by_r²SCAN+rVV10_at_400_C": {"equation": "O–H* + MoCl₅ → O–MoCl₄* + HCl", "sort": "exchange of its Cl with the face's O–H", "lengths_at_its_top_Å": {"O–H, parting": 1.07, "H–Cl, forming": 1.72, "Mo–O, forming": 1.89}, "reaction_energy_with_the_by_product_in_the_gas_eV": {"r²SCAN+rVV10": -1.39, "rev-vdW-DF2": -1.15, "optB88-vdW": -1.32, "HSE06-D3(BJ)": -1.6, "spread": "0.45 eV (32%)"}, "desorption_barrier_of_the_by_product_eV": {"r²SCAN+rVV10": 0.44, "rev-vdW-DF2": 0.35, "optB88-vdW": 0.41, "HSE06-D3(BJ)": 0.4, "spread": "0.09 eV (20%)"}, "vibrations": "calculated and estimated"}, "other_reactions": [{"equation": "MoCl₅ → MoCl₄* + Cl*, with one of the face's O pulled off it and onto the Mo", "r²SCAN+rVV10": {"reaction_energy_eV": -2.03}, "notes_on_the_results": {"doubts": ["At 400 °C its product mostly falls back."]}}], "notes_on_the_results": {"doubts": ["One of the face's protons moved to, or well towards, another atom under the bound molecule. The binding includes that, and no barrier to it was searched for.", "D3's coefficients for Mo switch near these structures, by a step of about 0.08 eV for each such atom, so HSE06-D3(BJ)'s values are less sure."]}}}, "inhibitor_on_the_clean_surfaces": {"Mo(110)": {"doubts": ["Some of these results are doubtful; see the notes after them."], "whole_molecule": {"held_by": "2 bonds between its Si and the face's Mo and 4 bonds between its O and the face's Mo", "shortest_distances_Å": {"its Si to the face's Mo": 2.6, "its O to the face's Mo": 2.15}, "its_most_stretched_bond": "Si–O, by 22%", "bader_charge_of_the_bound_molecule_e": -0.93, "binding_energy_eV": {"r²SCAN+rVV10": -2.03, "rev-vdW-DF2": -1.76, "optB88-vdW": -1.78, "spread": "0.27 eV (13%)"}, "vibrations": "calculated", "desorption": {"log10_prefactor_per_second_at_400_C": 21.2, "log10_rate_constant_per_second": {"r²SCAN+rVV10": [2.4, 6.6, 9.3], "rev-vdW-DF2": [5.0, 8.6, 10.9], "optB88-vdW": [4.8, 8.5, 10.8], "spread": [2.6, 2.0, 1.6]}}}, "fastest_reaction_by_r²SCAN+rVV10_at_400_C": {"equation": "Si(nPr)(OMe)₃ → SiC₅H₁₃O₂* + CH₂O* + H*, in which further bonds part too", "doubts": ["Some of these results are doubtful; see the notes after them."], "sort": "scission of one of its C–H bonds", "lengths_at_its_top_Å": {"C–H, parting": 1.49}, "bader_charge_of_the_gas's_atoms_at_its_end_e": -1.97, "reaction_energy_eV": {"r²SCAN+rVV10": -3.41, "rev-vdW-DF2": -3.03, "optB88-vdW": -2.95, "spread": "0.46 eV (13%)"}, "vibrations": "calculated and estimated", "log10_prefactor_per_second_at_400_C": 13.3, "notes_on_the_results": {"doubts": ["Bonds other than its own changed too, and the energies include that.", "Its reaction energy is that of a lower form of the product, to which no way was calculated."]}}, "other_reactions": [{"equation": "Si(nPr)(OMe)₃ → Si(nPr)(OMe)₂* + OMe*", "doubts": ["Some of these results are doubtful; see the notes after them."], "r²SCAN+rVV10": {"reaction_energy_eV": -3.01}, "notes_on_the_results": {"doubts": ["Another proposed path, which might be lower, came to nothing in DFT.", "Its reaction energy is that of a lower form of the product, to which no way was calculated."]}}], "notes_on_the_results": {"doubts": ["The bound molecule has a bond far longer than in the gas (Si–O, by 22%), so it's only loosely called whole."]}}, "TiO₂": {"cell": "1.46 nm², 117 atoms before the gas, 1×1 k-points and 540 eV", "whole_molecule": {"held_by": "1 bond between its O and the face's Ti and 1 hydrogen bond between its O and the face's H", "shortest_distances_Å": {"its O to the face's Ti": 2.36, "its O to the face's H": 1.58}, "bader_charge_of_the_bound_molecule_e": 0.09, "binding_energy_eV": {"r²SCAN+rVV10": -1.39, "rev-vdW-DF2": -1.17, "optB88-vdW": -1.49, "HSE06-D3(BJ)": -1.49, "ωB97M-V": -1.43, "spread": "0.32 eV (23%)"}, "vibrations": "calculated", "desorption": {"log10_prefactor_per_second_at_400_C": 20.2, "log10_rate_constant_per_second": {"r²SCAN+rVV10": [8.1, 10.8, 12.5], "rev-vdW-DF2": [10.2, 12.5, "at once"], "optB88-vdW": [7.2, 10.1, 11.9], "HSE06-D3(BJ)": [7.2, 10.1, 11.9], "ωB97M-V": [7.7, 10.5, 12.3], "spread": [3.0, 2.4, null]}}}, "fastest_reaction_by_r²SCAN+rVV10_at_400_C": {"equation": "O–H* + Si(nPr)(OMe)₃ → O–Si(nPr)(OMe)₂* + MeOH", "doubts": ["Some of these results are doubtful; see the notes after them."], "sort": "exchange of its OMe with the face's O–H", "lengths_at_its_top_Å": {"O–H, parting": 2.22, "Si–O, parting": 3.25, "H–O, forming": 0.97, "Si–O, forming": 1.65}, "reaction_energy_with_the_by_product_in_the_gas_eV": {"r²SCAN+rVV10": -0.36, "rev-vdW-DF2": -0.19, "optB88-vdW": -0.44, "HSE06-D3(BJ)": -0.6, "ωB97M-V": -0.47, "spread": "0.41 eV (114%)"}, "desorption_barrier_of_the_by_product_eV": {"r²SCAN+rVV10": 0.46, "rev-vdW-DF2": 0.38, "optB88-vdW": 0.5, "HSE06-D3(BJ)": 0.33, "ωB97M-V": 0.45, "spread": "0.17 eV (37%)"}, "vibrations": "calculated", "log10_prefactor_per_second_at_400_C": 12.6, "notes_on_the_results": {"doubts": ["One of its bonds parts where no saddle was located, so its saddle is that of another stage.", "Its saddle is very loose, or another motion's."]}}, "other_reactions": [{"equation": "Si(nPr)(OMe)₃ → Si(nPr)(OMe)₂* + OMe*", "doubts": ["Some of these results are doubtful; see the notes after them."], "r²SCAN+rVV10": {"reaction_energy_eV": -1.61}, "notes_on_the_results": {"doubts": ["At 400 °C its product mostly falls back.", "Its saddle is DFT's version of a proposed path's top, and wasn't joined to the reactants and the product, so a higher one may lie on the way."]}}]}}, "inhibitor_layers": {"Mo(110)": {"form": "a layer of SiC₅H₁₃O₂ and CH₂O from Si(nPr)(OMe)₃, held by Si–Mo and O–Mo bonds (Si(nPr)(OMe)₃ → SiC₅H₁₃O₂* + CH₂O* + ½ H₂)", "doubts": ["Some of these results are doubtful; see the notes after them."], "molecules_in_the_cell": 3, "molecules_per_nm2": 2.0, "height_Å": 6.0, "bonds_to_the_face_of_its_largest_fragment": {"Si–Mo": {"for_each_molecule": 1.0, "mean_Å": 2.5}, "O–Mo": {"for_each_molecule": 1.7, "mean_Å": 2.25}}, "share_of_the_face_hidden_from_above": 0.97, "widest_opening_from_above_Å": 0.8, "widest_opening_with_one_missing_Å": 4.0, "energy_of_adding_the_first_eV": {"r²SCAN+rVV10": -2.9, "rev-vdW-DF2": -2.66, "optB88-vdW": -2.62, "spread": "0.28 eV (10%)"}, "loss_by_heat": {"equation": "C₅H₁₃O₂Si* → C₃H₇* + C₂H₆O₂Si*", "doubts": ["Some of these results are doubtful; see the notes after them."], "reaction_energy_eV": {"r²SCAN+rVV10": 0.28, "rev-vdW-DF2": 0.32, "optB88-vdW": 0.47, "spread": "0.19 eV (68%)"}, "vibrations": "calculated and estimated", "log10_rate_of_crossing_its_top_per_molecule_per_second": {"r²SCAN+rVV10": [5.1, 6.9, 8.1], "rev-vdW-DF2": [5.3, 7.1, 8.2], "optB88-vdW": [4.3, 6.2, 7.5], "spread": [1.0, 0.9, 0.7]}, "notes_on_the_results": {"doubts": ["By r²SCAN+rVV10 at 400 °C its product mostly falls back, so its rate of crossing is an upper limit on its decomposing by this path.", "A stretch of its way has no located saddle, and a higher one may lie there.", "In C₅H₁₃O₂Si* → C₃H₇* + C₂H₆O₂Si* nothing was followed to the gas. Its products lie where the path ended, which may be far above their lowest places. So the molecule may decompose nearly as fast as it crosses that top.", "Its molecules also rest on the face by a fully bonded N, O or S. Scissions at that atom weren't searched, so the layer may go far sooner than this."]}}, "loss_by_H₂": {"equation": "C₅H₁₃O₂Si* + H₂ → C₅H₁₄O₂Si + H*", "doubts": ["An estimate of a top's vibrations is raised by 0.07 eV at 500 K, which is the median excess of the calculated ones in like losses.", "Some of these results are doubtful; see the notes after them."], "reaction_energy_with_the_by_product_in_the_gas_eV": {"r²SCAN+rVV10": 1.07, "rev-vdW-DF2": 1.0, "optB88-vdW": 1.25, "spread": "0.25 eV (23%)"}, "vibrations": "calculated and estimated", "log10_rate_per_molecule_per_second": {"r²SCAN+rVV10": [-6.3, -3.9, -2.4], "rev-vdW-DF2": [-6.1, -3.8, -2.3], "optB88-vdW": [-6.0, -3.7, -2.2], "spread": [0.3, 0.2, 0.2]}, "notes_on_the_results": {"doubts": ["Its top has no imaginary vibration among the atoms that were moved, so it's very flat, or needs more of the face to move.", "Its saddle is very loose, or another motion's.", "A path with a saddle 1.15 eV lower was passed over, for its poorer product or its other stages.", "The layer is crowded, in that its weakest molecule gains 1.0 eV less than a lone one in r²SCAN+rVV10. Any one molecule's loss can relieve that, so a fast loss may only thin the layer."]}}, "notes_on_the_results": {"doubts": ["A lone molecule's first product reacted further as DFT relaxed it, and the layer is of what it became. In a crowded layer that might not happen.", "The program warned of the cell with 4 molecules (density in vacuum)."]}}, "TiO₂": {"form": "a layer of SiC₅H₁₃O₂ from Si(nPr)(OMe)₃, held by Si–O and O–Ti bonds, in place of some of the face's H (Si(nPr)(OMe)₃ + H* → SiC₅H₁₃O₂* + CH₄O)", "doubts": ["Some of these results are doubtful; see the notes after them."], "molecules_in_the_cell": 3, "molecules_per_nm2": 2.0, "height_Å": 4.0, "bonds_to_the_face": {"Si–O": {"for_each_molecule": 1.0, "mean_Å": 1.63}, "O–Ti": {"for_each_molecule": 0.3, "mean_Å": 2.22}}, "share_of_the_face_hidden_from_above": 0.84, "widest_opening_from_above_Å": 2.9, "widest_opening_with_one_missing_Å": 5.1, "face's_protons_left_in_the_cell": {"O–H": 3}, "energy_of_adding_the_first_eV": {"r²SCAN+rVV10": -1.25, "rev-vdW-DF2": -1.06, "optB88-vdW": -1.29, "HSE06-D3(BJ)": -1.37, "ωB97M-V": -1.32, "spread": "0.31 eV (25%)"}, "loss_by_heat": {"equation": "C₅H₁₃O₃Si* + H* → C₅H₁₄O₃Si", "doubts": ["Some of these results are doubtful; see the notes after them."], "note": "In r²SCAN+rVV10 its top is crossed far faster than this, and the rate is set by the escape of what leaves.", "reaction_energy_with_the_by_product_adsorbed_eV": {"r²SCAN+rVV10": 0.79, "optB88-vdW": 0.76, "HSE06-D3(BJ)": 0.87, "ωB97M-V": 0.88}, "reaction_energy_with_the_by_product_in_the_gas_eV": {"r²SCAN+rVV10": 2.71, "rev-vdW-DF2": 2.3, "optB88-vdW": 2.69, "HSE06-D3(BJ)": 2.73, "ωB97M-V": 2.89, "spread": "0.59 eV (22%)"}, "vibrations": "calculated and estimated", "log10_rate_per_molecule_per_second": {"r²SCAN+rVV10": [-5.1, 0.5, 4.0], "rev-vdW-DF2": [-1.2, 3.5, 6.4], "optB88-vdW": [-4.9, 0.6, 4.1], "HSE06-D3(BJ)": [-5.3, 0.3, 3.8], "ωB97M-V": [-6.8, -0.9, 2.8], "spread": [5.6, 4.4, 3.6]}, "notes_on_the_results": {"doubts": ["The layer is crowded, in that its weakest molecule gains 0.6 eV less than a lone one in r²SCAN+rVV10. Any one molecule's loss can relieve that, so a fast loss may only thin the layer."]}}, "loss_by_H₂": {"equation": "C₅H₁₃O₃Si* + H₂ → C₅H₁₄O₃Si + H*", "doubts": ["Some of these results are doubtful; see the notes after them."], "reaction_energy_with_the_by_product_in_the_gas_eV": {"r²SCAN+rVV10": 2.79, "rev-vdW-DF2": 2.53, "optB88-vdW": 2.9, "HSE06-D3(BJ)": 2.62, "ωB97M-V": 2.71, "spread": "0.37 eV (13%)"}, "vibrations": "calculated and estimated", "log10_rate_per_molecule_per_second": {"r²SCAN+rVV10": [-15.6, -11.1, -8.5], "rev-vdW-DF2": [-15.0, -11.0, -8.4], "optB88-vdW": [-16.5, -11.3, -8.6], "HSE06-D3(BJ)": [-14.4, -10.4, -7.9], "ωB97M-V": [-15.4, -11.3, -8.6], "spread": [2.1, 0.9, 0.7]}, "notes_on_the_results": {"doubts": ["The layer is crowded, in that its weakest molecule gains 0.6 eV less than a lone one in r²SCAN+rVV10. Any one molecule's loss can relieve that, so a fast loss may only thin the layer."]}}, "notes_on_the_results": {"doubts": ["Its first molecule's energy is -1.25 eV in r²SCAN+rVV10, where the separate calculation of its reactions on the clean face gave -0.53, at another site or in another pose or cell."]}}}, "precursor_on_a_full_layer": {"Mo(110)": {"note": "These take the layer as given, though r²SCAN+rVV10 doesn't show it to stay at 250 or 400 or 550 °C.", "cell": "1.54 nm², with 163 atoms in the slab and its layer, 2×2 k-points and a cutoff of 540 eV", "doubts": ["Some of these results are doubtful; see the notes after them."], "not_searched": ["No further reaction was searched, since in the learned potential the precursor reacts freely with the face itself."], "whole_molecule": {"held_by": "the charge that it has traded with the surface, with no bond or hydrogen bond, going by distances", "shortest_distances_Å": {"its Cl to an inhibitor's C": 3.07}, "height_of_its_Mo_above_the_undisturbed_layer's_highest_heavy_atom_Å": 1.0, "bader_charge_of_the_bound_molecule_e": -0.87, "binding_energy_eV": {"r²SCAN+rVV10": -2.21, "rev-vdW-DF2": -1.77, "optB88-vdW": -2.07, "spread": "0.44 eV (20%)"}, "vibrations": "estimated", "desorption": {"log10_prefactor_per_second_at_400_C": 16.8, "log10_rate_constant_per_second": {"r²SCAN+rVV10": [-3.1, 1.4, 4.2], "rev-vdW-DF2": [1.1, 4.7, 6.9], "optB88-vdW": [-1.7, 2.4, 5.0], "spread": [4.2, 3.3, 2.7]}}}, "fastest_reaction_by_r²SCAN+rVV10_at_400_C": {"equation": "MoCl₅ → MoCl₄* + Cl*", "doubts": ["Some of these results are doubtful; see the notes after them."], "sort": "scission of its Mo–Cl bond", "reaction_energy_eV": {"r²SCAN+rVV10": -4.13, "rev-vdW-DF2": -3.59, "optB88-vdW": -3.53, "spread": "0.60 eV (15%)"}, "vibrations": "from the clean face and estimated", "notes_on_the_results": {"doubts": ["No barrier was found on the path to its product, so its rate is an upper limit.", "That nothing hinders its way from the gas is the learned potential's finding alone.", "The search moved inhibitors by up to 2.9 Å across the face, and the energies include that. No barrier to those moves was calculated, so the layer may block more than this shows."]}}, "notes_on_the_results": {"doubts": ["The bound precursor is partly or wholly an ion, with no bond to the face or the layer. Such ions repel, so this binding holds only for about one to a cell, and doesn't show that they would fill the sites. No hybrid checked that transfer of charge, which semilocal functionals tend to overstate."]}}, "TiO₂": {"note": "These take the layer as given, though r²SCAN+rVV10 doesn't show it to stay at 400 or 550 °C.", "cell": "1.46 nm², with 177 atoms in the slab and its layer, 1×1 k-points and a cutoff of 540 eV", "doubts": ["Some of these results are doubtful; see the notes after them."], "whole_molecule": {"held_by": "no bond or hydrogen bond, going by distances", "shortest_distances_Å": {"its Mo to an inhibitor's O": 2.57}, "height_of_its_Mo_above_the_undisturbed_layer's_highest_heavy_atom_Å": -1.1, "bader_charge_of_the_bound_molecule_e": -0.05, "binding_energy_eV": {"r²SCAN+rVV10": -0.79, "rev-vdW-DF2": -0.69, "optB88-vdW": -0.97, "HSE06-D3(BJ)": -0.87, "spread": "0.28 eV (35%)"}, "vibrations": "estimated", "desorption": {"log10_prefactor_per_second_at_400_C": 16.5, "log10_rate_constant_per_second": {"r²SCAN+rVV10": [10.3, 11.7, 12.6], "rev-vdW-DF2": [11.3, 12.5, 13.2], "optB88-vdW": [8.6, 10.4, 11.5], "HSE06-D3(BJ)": [9.5, 11.1, 12.1], "spread": [2.7, 2.1, 1.7]}}}, "other_reactions": [{"equation": "O–[C₅H₁₃O₂Si]* + MoCl₅ → O–MoCl₄* + [C₅H₁₃O₂Si]Cl, where the inhibitor's group is in square brackets", "doubts": ["Some of these results are doubtful; see the notes after them."], "r²SCAN+rVV10": {"reaction_energy_with_the_by_product_in_the_gas_eV": -0.52}, "notes_on_the_results": {"doubts": ["Its saddle wasn't followed down to the reactants and the products."]}}], "notes_on_the_results": {"doubts": ["D3's coefficients for Mo switch near these structures, by a step of about 0.13 eV for each such atom, so HSE06-D3(BJ)'s values are less sure."]}}}, "precursor_on_a_layer_with_one_molecule_missing": {"Mo(110)": {"note": "These take the layer as given, though r²SCAN+rVV10 doesn't show it to stay at 250 or 400 or 550 °C.", "cell": "1.54 nm², with 138 atoms in the slab and its layer, 2×2 k-points and a cutoff of 540 eV", "doubts": ["Some of these results are doubtful; see the notes after them."], "not_searched": ["No further reaction was searched, since in the learned potential the precursor reacts freely with the face itself."], "whole_molecule": {"held_by": "bonding of its Mo to the face's Mo and bonding of its Cl to the face's Mo", "shortest_distances_Å": {"its Mo to the face's Mo": 2.53}, "height_of_its_Mo_above_the_undisturbed_layer's_highest_heavy_atom_Å": -3.2, "bader_charge_of_the_bound_molecule_e": -2.09, "binding_energy_eV": {"r²SCAN+rVV10": -7.05, "rev-vdW-DF2": -6.55, "optB88-vdW": -6.53, "spread": "0.52 eV (7%)"}, "vibrations": "estimated", "desorption": {"log10_prefactor_per_second_at_400_C": 18.1, "log10_rate_constant_per_second": {"r²SCAN+rVV10": [-48.5, -33.7, -24.3], "rev-vdW-DF2": [-43.8, -30.0, -21.2], "optB88-vdW": [-43.6, -29.8, -21.1], "spread": [4.9, 3.9, 3.2]}}}, "fastest_reaction_by_r²SCAN+rVV10_at_400_C": {"equation": "MoCl₅ → its products* (Mo–Cl parted)", "doubts": ["Some of these results are doubtful; see the notes after them."], "sort": "the reaction of a pose as DFT relaxed it", "reaction_energy_eV": {"r²SCAN+rVV10": -7.41, "rev-vdW-DF2": -6.87, "optB88-vdW": -6.8, "spread": "0.61 eV (8%)"}, "vibrations": "estimated", "notes_on_the_results": {"doubts": ["No barrier was found on the path to its product, so its rate is an upper limit.", "That nothing hinders its way from the gas is the learned potential's finding alone."]}}, "other_reactions": [{"equation": "MoCl₅ → MoCl₄* + Cl*", "r²SCAN+rVV10": {"reaction_energy_eV": -7.22}, "notes_on_the_results": {"doubts": ["At 400 °C its product mostly falls back."]}}], "notes_on_the_results": {"doubts": ["The search took the layer to a lower form. Relaxed alone in r²SCAN+rVV10, it lies 0.23 eV lower for the bound precursor, and that energy counts from it. No barrier to the layer's change was calculated."]}}, "TiO₂": {"note": "These take the layer as given, though r²SCAN+rVV10 doesn't show it to stay at 400 or 550 °C.", "cell": "1.46 nm², with 157 atoms in the slab and its layer, 1×1 k-points and a cutoff of 540 eV", "not_searched": ["The products of scission of its Mo–Cl bond were only the bound precursor, with a bridging ligand."], "whole_molecule": {"held_by": "bonding of its Mo to the face's O and bonding of its Cl to the face's Ti", "shortest_distances_Å": {"its Cl to the face's Ti": 2.4, "its Mo to the face's O": 1.88}, "height_of_its_Mo_above_the_undisturbed_layer's_highest_heavy_atom_Å": 0.3, "bader_charge_of_the_bound_molecule_e": -0.28, "binding_energy_eV": {"r²SCAN+rVV10": -1.45, "rev-vdW-DF2": -1.32, "optB88-vdW": -1.54, "HSE06-D3(BJ)": -1.59, "spread": "0.27 eV (19%)"}, "vibrations": "estimated", "desorption": {"log10_prefactor_per_second_at_400_C": 17.8, "log10_rate_constant_per_second": {"r²SCAN+rVV10": [3.9, 7.0, 9.0], "rev-vdW-DF2": [5.1, 8.0, 9.7], "optB88-vdW": [3.0, 6.3, 8.4], "HSE06-D3(BJ)": [2.5, 5.9, 8.1], "spread": [2.6, 2.1, 1.6]}}}, "fastest_reaction_by_r²SCAN+rVV10_at_400_C": {"equation": "O–H* + MoCl₅ → O–MoCl₄* + HCl", "doubts": ["Some of these results are doubtful; see the notes after them."], "sort": "exchange of its Cl with the face's O–H", "lengths_at_its_top_Å": {"O–H, parting": 1.27, "H–Cl, forming": 1.5, "Mo–O, forming": 1.9}, "vibrations": "calculated and estimated", "log10_prefactor_per_second_at_400_C": 13.2, "notes_on_the_results": {"doubts": ["Other bonds changed too, or an inhibitor was pushed up, and the energies include that."]}}}}, "comparison": {"about": "These are calculated steps on ideal slabs, and no forecast of whether or where a film grows, even where the methods agree. A rule that we built on such steps called 22 of 50 published cases of selective deposition rightly (44%), where always saying “no selectivity” gets 25. What follows comes from the same states as the rates above. The precursor's uptake is how often an empty site gains it for at least a second. Where the bound molecule stays that long, every collision is assumed to count, less any that a calculated saddle before that state turns back. Otherwise it's the collisions times the chance of its likeliest reaction that leaves its central atom there. It has a range where a product can fall back or carry that atom off, or where the whole molecule, if it ignored its neighbours, would fill most sites but leaves within a second, as the further step that uses that state up takes a second or no time. Where r²SCAN+rVV10 has a by-product leave within that second, its calculated exit is the further step, and gives no range. By our own criterion the inhibitor stays where a lone molecule takes the layer's form within 100 s at 100 Pa, and then can't return to the gas within a second. A form that loses an H to a metal, or an acidic one to a bare metallic nitride's N or a metal's adsorbed O (whose hop to the metal is assumed), stays instead unless it's over 0.2 eV uphill in free energy, with that H adsorbed or gone as H₂ at 0.1 Pa, and always where we lack the H's energy. The layer is then taken to be complete, unless heat removes one of its molecules, or takes one over the top of a scission on a metal (other than a β hydrogen's), within a second, which may only thin it, and the precursor then has no rate. Nor has it where a form that wouldn't last crosses such a top, or loses one of two fragments other than H, sooner than it returns to the gas. Otherwise, where no form stays the surface is taken to be clean, though a few molecules may still break there, and where only another form does, whose layer wasn't calculated, the precursor has no rate. A layer is full by our own cut-off on what a further molecule gains, and a missing molecule's site is as it was before the inhibitor came. Further bonds, cross-links and reactions of a molecule's leftover ligands are left out, and only a few sorts of loss were searched. A form that has given off a by-product is assumed not to return, though on a hydroxylated oxide it might, by taking a neighbouring OH's proton.", "the_inhibitor's_fate": {"Mo(110)": {"note": "These leave out a possible way of decomposing, which wasn't searched.", "r²SCAN+rVV10": ["thins or decomposes", "thins or decomposes", "thins or decomposes"], "rev-vdW-DF2": ["thins or decomposes", "thins or decomposes", "thins or decomposes"], "optB88-vdW": ["thins or decomposes", "thins or decomposes", "thins or decomposes"]}, "TiO₂": {"r²SCAN+rVV10": ["stays", "thins or decomposes", "thins or decomposes"], "rev-vdW-DF2": ["stays", "thins or decomposes", "thins or decomposes"], "optB88-vdW": ["stays", "thins or decomposes", "thins or decomposes"], "HSE06-D3(BJ)": ["stays", "thins or decomposes", "thins or decomposes"], "ωB97M-V": ["stays", "stays", "thins or decomposes"]}}, "log10_of_the_precursor's_uptake_on_Mo(110)_over_that_on_TiO₂": {"without the inhibitor": {"r²SCAN+rVV10": [0.0, 0.4], "rev-vdW-DF2": [0.3, "0.0 to 1.2", "0.1 to 1.9"], "optB88-vdW": [0.0, 0.2, 0.8]}}, "at_400_C": {"the inhibitor": "By r²SCAN+rVV10, on Mo(110) the inhibitor thins or decomposes, and on TiO₂ it thins or decomposes. On Mo(110) heat breaks up a better-held molecule of the layer in very roughly 10^-7 s (C₅H₁₃O₂Si* → C₃H₇* + C₂H₆O₂Si*, +0.3 eV), though its fragments may rejoin. What that leaves can differ from the calculated gap. On Mo(110) the layer is of what a lone molecule went on to become (Si(nPr)(OMe)₃ → SiC₅H₁₃O₂* + CH₂O* + ½ H₂) after scission of one of its C–H bonds, which might not happen in a crowd. On TiO₂ heat removes a better-held molecule of the layer in about 10^0 s (C₅H₁₃O₃Si* + H* → C₅H₁₄O₃Si, +2.7 eV), which may only thin it, as it's crowded. What that leaves can differ from the calculated gap. By ωB97M-V, on TiO₂ it stays.", "without the inhibitor": "By r²SCAN+rVV10, on Mo(110) the precursor binds by 6.8 eV and stays, and is assumed to be taken up at every collision, which is an upper limit, as any barrier on its way in is left out. On TiO₂ the precursor is taken up by reacting (O–H* + MoCl₅ → O–MoCl₄* + HCl), at about 10^4 s⁻¹. Its calculated uptake is within tenfold on the two by r²SCAN+rVV10 and optB88-vdW, but left undecided between the two by rev-vdW-DF2. It's over 1 s⁻¹ on both by all 3 methods."}}, "run_times": {"about": "Measured hours of all the calculations that this pair draws on, most of which other records share. A card is a GPU.", "programs": ["dft", "dft", "PET-MAD-S 1.6.0", "simple-dftd3 1.7"], "r²SCAN+rVV10": {"core_hours": 2508.97, "card_hours": 0.33}, "rev-vdW-DF2": {"core_hours": 208.64}, "optB88-vdW": {"core_hours": 180.15}, "HSE06-D3(BJ)": {"core_hours": 150.24, "card_hours": 0.15}, "ωB97M-V": {"core_hours": 344.7, "card_hours": 0.21}, "searches, and other runs": {"core_hours": 742.65, "card_hours": 0.36}}}